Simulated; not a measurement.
{"formula": "CaRh2B2", "space_group": "Fddd", "property": "Raman spectrum", "method": {"name": "harmonic modes at Γ, from force constants by perturbation theory in r²SCAN", "program": "The DFT code, with our own scripts for the modes and their symmetries", "known_error": "In our tests on 8 metals, half of 23 measured Raman lines were met within 2.1%, but three were 13 to 15% off."}, "notes": ["Only a few kinds of bond are examined in naming a mode's motion, so it may also stretch others.", "The lines' areas aren't calculated.", "The k-points can move a metal's low modes far: in our tests a denser mesh raised one by half in one metal, and made a large imaginary one real in another."], "caution": "Some of these results are doubtful; see the notes after them.", "structure": {"origin_choice": 2, "cell": {"a": 5.922, "b": 9.225, "c": 10.515}, "sites": [["Ca", "8a", 0.125, 0.125, 0.125], ["Rh", "16g", 0.125, 0.125, 0.4946], ["B", "16f", 0.125, 0.4489, 0.125]], "relaxed_in": "r²SCAN", "starting_structure": "a measured one from the Crystallography Open Database"}, "values": {"lines_allowed_by_symmetry": 15, "strongest_line_cm-1": null, "strongest_line_percent_of_area": null, "strongest_line_efficiency_1e-9_per_cm_per_sr": null, "total_efficiency_1e-9_per_cm_per_sr": null, "lines": [{"frequency_cm-1": 138, "symmetry": "B1g", "kinetic_energy_and_motion": "Rh 50%, Ca 44%"}, {"frequency_cm-1": 160, "symmetry": "B2g", "kinetic_energy_and_motion": "Rh 61%, Ca 35%"}, {"frequency_cm-1": 163, "symmetry": "B3g", "kinetic_energy_and_motion": "Rh 94%"}, {"frequency_cm-1": 180, "symmetry": "B3g", "kinetic_energy_and_motion": "Ca 97%"}, {"frequency_cm-1": 180, "symmetry": "B1g", "kinetic_energy_and_motion": "Ca 52%, Rh 47%"}, {"frequency_cm-1": 211, "symmetry": "B2g", "kinetic_energy_and_motion": "Ca 64%, Rh 34%"}, {"frequency_cm-1": 237, "symmetry": "Ag", "kinetic_energy_and_motion": "Rh 97%"}, {"frequency_cm-1": 266, "symmetry": "B3g", "kinetic_energy_and_motion": "Rh 94%"}, {"frequency_cm-1": 286, "symmetry": "B2g", "kinetic_energy_and_motion": "Rh 96%"}, {"frequency_cm-1": 318, "symmetry": "B3g", "kinetic_energy_and_motion": "B 95%"}, {"frequency_cm-1": 324, "symmetry": "B1g", "kinetic_energy_and_motion": "B 94%"}, {"frequency_cm-1": 451, "symmetry": "B2g", "kinetic_energy_and_motion": "B 91%; stretches Rh–B"}, {"frequency_cm-1": 516, "symmetry": "Ag", "kinetic_energy_and_motion": "B 97%; stretches Rh–B"}, {"frequency_cm-1": 677, "symmetry": "B3g", "kinetic_energy_and_motion": "B 96%; stretches Rh–B"}, {"frequency_cm-1": 795, "symmetry": "B1g", "kinetic_energy_and_motion": "B 99%; stretches Rh–B"}], "optical_modes_by_where_symmetry_allows_them": {"Raman": "2Ag + 4B1g + 4B2g + 5B3g", "infrared": "3B1u + 3B2u + 4B3u", "neither Raman nor infrared": "2Au"}}, "ground_state": {"method": "r²SCAN", "program": "dft", "energy_above_hull_meV_per_atom": 0, "magnetic_order": "none"}, "notes_on_the_results": {"notes": ["In r²SCAN the crystal has no gap, so any laser would be in resonance.", "A separate calculation of its harmonic spectrum, by frozen waves, found no imaginary mode at its own wavevectors."]}, "run_times": {"this_property": ["r²SCAN DFPT Γ-point phonons with their ground state (10 atoms, 9×9×9 k-mesh): 11 min on 16 vCPUs (AMD EPYC)."]}}